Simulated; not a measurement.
{"material": "amorphous Ba₀.₆Al₀.₄O₁.₂ on GaN", "family": "amorphous insulators on GaN and silicon carbide", "design": {"channel": "GaN", "host": "Ba", "guest": "Al", "share": 0.4, "nitrogen": 0}, "what": "one periodic stack of amorphous Ba₀.₆Al₀.₄O₁.₂ and GaN(0001), with two interfaces", "formula": "Al20Ba30Ga120H18N120O69", "method": "Quenched from the melt with the learned potential PET-MAD, and partly relaxed in r²SCAN with the channel's inner planes held. The barriers use this stack's line-up, HSE06 edges for the channel, and dielectric-dependent PBE0 edges for the vibrating glass. The channel is two mirrored halves, whose backs are capped with hydrogen and face each other across a gap.", "check_against_measurements": {"summary": "Barriers for holes were compared with 18 photoemission values from three groups, mostly of simple oxides on GaN. A change of insulator within one group's values was 0.63 eV off, against 1.03 eV for predicting no change, but among the metal oxides alone it was hardly better than predicting no change. Barriers for electrons failed the same check (1.6 eV off, no better than no change), and oxynitrides, the interface's own dipole and the other properties are unchecked.", "properties": {"barrier for holes": {"bar": "missed, with an error in a change of 0.63 eV, where 0.5 was allowed and predicting no change gives 1.03", "least_change_taken_as_resolved": "0.65 eV"}}, "failed": {"barrier for electrons": "an error in a change of 1.63 eV, against a bar of 0.50 and 1.60 for predicting no change"}}, "caveats": ["The hybrid's gaps of these glasses can miss those of real films by about 2 eV either way. Silica's is 9.9 eV against a measured 8.9 (Afanas'ev and Stesmans, 2000), and MgO's barriers on GaN are 2.3 eV for holes and 0.1 for electrons, against a measured 1.2 and 2.8 (Supardan and colleagues, 2019)."], "caution": "Some of these results are doubtful; see the notes after them.", "quench_ps": 13.8, "barriers_ev": {"electrons": 2.724, "holes": -0.518}, "r2scan_gap_at_one_k_point_ev": 0.736, "largest_force_left_ev_angstrom": 0.099, "structure_from_learned_potential": {"lattice_angstrom": [[9.567, 5.524, 0.0], [-9.567, 5.524, 0.0], [0.0, 0.0, 52.429]], "sites_fractional": [["Ga", 0.9952, 0.4951, 0.5339], ["Ga", 0.1686, 0.8324, 0.5289], ["Ga", 0.0067, 0.0039, 0.5395], ["Ga", 0.166, 0.3322, 0.5386], ["Ga", 0.3359, 0.6675, 0.5379], ["Ga", 0.3379, 0.1658, 0.5363], ["Ga", 0.4947, 0.4926, 0.5363], ["Ga", 0.666, 0.8348, 0.5275], ["Ga", 0.5136, 0.0002, 0.5386], ["Ga", 0.6712, 0.3388, 0.5349], ["Ga", 0.8355, 0.6673, 0.5363], ["Ga", 0.8335, 0.1693, 0.5259], ["N", 0.1666, 0.6633, 0.5234], ["N", 0.3413, 0.9979, 0.5244], ["N", 0.1701, 0.1664, 0.5245], ["N", 0.3318, 0.4996, 0.5243], ["N", 0.4984, 0.8325, 0.5221], ["N", 0.5019, 0.3321, 0.5225], ["N", 0.6661, 0.6658, 0.5241], ["N", 0.8373, 0.0011, 0.5228], ["N", 0.6664, 0.1708, 0.5221], ["N", 0.8332, 0.5034, 0.5217], ["N", 0.0014, 0.8363, 0.5237], ["N", 0.0036, 0.3335, 0.5216], ["Ga", 0.1672, 0.6648, 0.4853], ["Ga", 0.3362, 0.0022, 0.4858], ["Ga", 0.1674, 0.1674, 0.487], ["Ga", 0.3329, 0.4996, 0.4868], ["Ga", 0.4968, 0.833, 0.485], ["Ga", 0.4999, 0.3332, 0.4857], ["Ga", 0.666, 0.6633, 0.4854], ["Ga", 0.836, 0.9997, 0.4841], ["Ga", 0.6635, 0.1673, 0.4847], ["Ga", 0.8329, 0.5001, 0.4852], ["Ga", 0.9985, 0.8339, 0.4856], ["Ga", 0.0041, 0.3361, 0.4844], ["N", 0.0, 0.5, 0.4734], ["N", 0.1667, 0.8333, 0.4734], ["N", 0.0, 0.0, 0.4734], ["N", 0.1667, 0.3333, 0.4734], ["N", 0.3333, 0.6667, 0.4734], ["N", 0.3333, 0.1667, 0.4734], ["N", 0.5, 0.5, 0.4734], ["N", 0.6667, 0.8333, 0.4734], ["N", 0.5, 0.0, 0.4734], ["N", 0.6667, 0.3333, 0.4734], ["N", 0.8333, 0.6667, 0.4734], ["N", 0.8333, 0.1667, 0.4734], ["Ga", 0.0, 0.5, 0.4361], ["Ga", 0.1667, 0.8333, 0.4361], ["Ga", 0.0, 0.0, 0.4361], ["Ga", 0.1667, 0.3333, 0.4361], ["Ga", 0.3333, 0.6667, 0.4361], ["Ga", 0.3333, 0.1667, 0.4361], ["Ga", 0.5, 0.5, 0.4361], ["Ga", 0.6667, 0.8333, 0.4361], ["Ga", 0.5, 0.0, 0.4361], ["Ga", 0.6667, 0.3333, 0.4361], ["Ga", 0.8333, 0.6667, 0.4361], ["Ga", 0.8333, 0.1667, 0.4361], ["N", 0.1667, 0.6667, 0.4239], ["N", 0.3333, 1.0, 0.4239], ["N", 0.1667, 0.1667, 0.4239], ["N", 0.3333, 0.5, 0.4239], ["N", 0.5, 0.8333, 0.4239], ["N", 0.5, 0.3333, 0.4239], ["N", 0.6667, 0.6667, 0.4239], ["N", 0.8333, 1.0, 0.4239], ["N", 0.6667, 0.1667, 0.4239], ["N", 0.8333, 0.5, 0.4239], ["N", 0.0, 0.8333, 0.4239], ["N", 1.0, 0.3333, 0.4239], ["Ga", 0.1667, 0.6667, 0.3865], ["Ga", 0.3333, 1.0, 0.3865], ["Ga", 0.1667, 0.1667, 0.3865], ["Ga", 0.3333, 0.5, 0.3865], ["Ga", 0.5, 0.8333, 0.3865], ["Ga", 0.5, 0.3333, 0.3865], ["Ga", 0.6667, 0.6667, 0.3865], ["Ga", 0.8333, 1.0, 0.3865], ["Ga", 0.6667, 0.1667, 0.3865], ["Ga", 0.8333, 0.5, 0.3865], ["Ga", 0.0, 0.8333, 0.3865], ["Ga", 1.0, 0.3333, 0.3865], ["N", 0.0, 0.5, 0.3743], ["N", 0.1667, 0.8333, 0.3743], ["N", 0.0, 0.0, 0.3743], ["N", 0.1667, 0.3333, 0.3743], ["N", 0.3333, 0.6667, 0.3743], ["N", 0.3333, 0.1667, 0.3743], ["N", 0.5, 0.5, 0.3743], ["N", 0.6667, 0.8333, 0.3743], ["N", 0.5, 0.0, 0.3743], ["N", 0.6667, 0.3333, 0.3743], ["N", 0.8333, 0.6667, 0.3743], ["N", 0.8333, 0.1667, 0.3743], ["Ga", 0.0, 0.5, 0.337], ["Ga", 0.1667, 0.8333, 0.337], ["Ga", 0.0, 0.0, 0.337], ["Ga", 0.1667, 0.3333, 0.337], ["Ga", 0.3333, 0.6667, 0.337], ["Ga", 0.3333, 0.1667, 0.337], ["Ga", 0.5, 0.5, 0.337], ["Ga", 0.6667, 0.8333, 0.337], ["Ga", 0.5, 0.0, 0.337], ["Ga", 0.6667, 0.3333, 0.337], ["Ga", 0.8333, 0.6667, 0.337], ["Ga", 0.8333, 0.1667, 0.337], ["N", 0.1667, 0.6667, 0.3248], ["N", 0.3333, 1.0, 0.3248], ["N", 0.1667, 0.1667, 0.3248], ["N", 0.3333, 0.5, 0.3248], ["N", 0.5, 0.8333, 0.3248], ["N", 0.5, 0.3333, 0.3248], ["N", 0.6667, 0.6667, 0.3248], ["N", 0.8333, 1.0, 0.3248], ["N", 0.6667, 0.1667, 0.3248], ["N", 0.8333, 0.5, 0.3248], ["N", 0.0, 0.8333, 0.3248], ["N", 1.0, 0.3333, 0.3248], ["H", 0.3333, 1.0, 0.3053], ["H", 0.1667, 0.1667, 0.3053], ["H", 0.3333, 0.5, 0.3053], ["H", 0.5, 0.8333, 0.3053], ["H", 0.6667, 0.6667, 0.3053], ["H", 0.6667, 0.1667, 0.3053], ["H", 0.8333, 0.5, 0.3053], ["H", 0.0, 0.8333, 0.3053], ["H", 1.0, 0.3333, 0.3053], ["Ga", 0.0001, 0.4997, 0.0064], ["Ga", 0.1645, 0.8337, 0.9983], ["Ga", 0.9996, 0.9974, 0.0007], ["Ga", 0.1668, 0.3294, 0.9986], ["Ga", 0.3342, 0.6688, 0.9989], ["Ga", 0.3307, 0.1653, 0.9991], ["Ga", 0.501, 0.5003, 0.0091], ["Ga", 0.6666, 0.8351, 0.9981], ["Ga", 0.4997, 0.0004, 0.0026], ["Ga", 0.6676, 0.3305, 0.999], ["Ga", 0.8331, 0.6692, 0.999], ["Ga", 0.8347, 0.164, 0.9976], ["N", 0.1676, 0.6677, 0.0118], ["N", 0.3298, 0.9985, 0.0123], ["N", 0.1667, 0.1656, 0.0124], ["N", 0.331, 0.4996, 0.0117], ["N", 0.4993, 0.8318, 0.0127], ["N", 0.5017, 0.3323, 0.0129], ["N", 0.6672, 0.6696, 0.0125], ["N", 0.8324, 0.9983, 0.0118], ["N", 0.6716, 0.1672, 0.0123], ["N", 0.8317, 0.5001, 0.0115], ["N", 0.9994, 0.8317, 0.0128], ["N", 0.0016, 0.3327, 0.0119], ["Ga", 0.1687, 0.6694, 0.0498], ["Ga", 0.3321, 0.9995, 0.0494], ["Ga", 0.1668, 0.1661, 0.0494], ["Ga", 0.33, 0.4999, 0.0501], ["Ga", 0.5007, 0.8331, 0.0495], ["Ga", 0.4999, 0.33, 0.0504], ["Ga", 0.6699, 0.6706, 0.0503], ["Ga", 0.8331, 0.9998, 0.049], ["Ga", 0.6684, 0.1667, 0.0494], ["Ga", 0.8313, 0.5002, 0.0498], ["Ga", 0.0007, 0.8338, 0.0495], ["Ga", 0.9996, 0.3308, 0.0498], ["N", 0.0, 0.5, 0.0617], ["N", 0.1667, 0.8333, 0.0617], ["N", 0.0, 0.0, 0.0617], ["N", 0.1667, 0.3333, 0.0617], ["N", 0.3333, 0.6667, 0.0617], ["N", 0.3333, 0.1667, 0.0617], ["N", 0.5, 0.5, 0.0617], ["N", 0.6667, 0.8333, 0.0617], ["N", 0.5, 0.0, 0.0617], ["N", 0.6667, 0.3333, 0.0617], ["N", 0.8333, 0.6667, 0.0617], ["N", 0.8333, 0.1667, 0.0617], ["Ga", 0.0, 0.5, 0.0991], ["Ga", 0.1667, 0.8333, 0.0991], ["Ga", 0.0, 0.0, 0.0991], ["Ga", 0.1667, 0.3333, 0.0991], ["Ga", 0.3333, 0.6667, 0.0991], ["Ga", 0.3333, 0.1667, 0.0991], ["Ga", 0.5, 0.5, 0.0991], ["Ga", 0.6667, 0.8333, 0.0991], ["Ga", 0.5, 0.0, 0.0991], ["Ga", 0.6667, 0.3333, 0.0991], ["Ga", 0.8333, 0.6667, 0.0991], ["Ga", 0.8333, 0.1667, 0.0991], ["N", 0.1667, 0.6667, 0.1113], ["N", 0.3333, 1.0, 0.1113], ["N", 0.1667, 0.1667, 0.1113], ["N", 0.3333, 0.5, 0.1113], ["N", 0.5, 0.8333, 0.1113], ["N", 0.5, 0.3333, 0.1113], ["N", 0.6667, 0.6667, 0.1113], ["N", 0.8333, 1.0, 0.1113], ["N", 0.6667, 0.1667, 0.1113], ["N", 0.8333, 0.5, 0.1113], ["N", 0.0, 0.8333, 0.1113], ["N", 1.0, 0.3333, 0.1113], ["Ga", 0.1667, 0.6667, 0.1486], ["Ga", 0.3333, 1.0, 0.1486], ["Ga", 0.1667, 0.1667, 0.1486], ["Ga", 0.3333, 0.5, 0.1486], ["Ga", 0.5, 0.8333, 0.1486], ["Ga", 0.5, 0.3333, 0.1486], ["Ga", 0.6667, 0.6667, 0.1486], ["Ga", 0.8333, 1.0, 0.1486], ["Ga", 0.6667, 0.1667, 0.1486], ["Ga", 0.8333, 0.5, 0.1486], ["Ga", 0.0, 0.8333, 0.1486], ["Ga", 1.0, 0.3333, 0.1486], ["N", 0.0, 0.5, 0.1608], ["N", 0.1667, 0.8333, 0.1608], ["N", 0.0, 0.0, 0.1608], ["N", 0.1667, 0.3333, 0.1608], ["N", 0.3333, 0.6667, 0.1608], ["N", 0.3333, 0.1667, 0.1608], ["N", 0.5, 0.5, 0.1608], ["N", 0.6667, 0.8333, 0.1608], ["N", 0.5, 0.0, 0.1608], ["N", 0.6667, 0.3333, 0.1608], ["N", 0.8333, 0.6667, 0.1608], ["N", 0.8333, 0.1667, 0.1608], ["Ga", 0.0, 0.5, 0.1981], ["Ga", 0.1667, 0.8333, 0.1981], ["Ga", 0.0, 0.0, 0.1981], ["Ga", 0.1667, 0.3333, 0.1981], ["Ga", 0.3333, 0.6667, 0.1981], ["Ga", 0.3333, 0.1667, 0.1981], ["Ga", 0.5, 0.5, 0.1981], ["Ga", 0.6667, 0.8333, 0.1981], ["Ga", 0.5, 0.0, 0.1981], ["Ga", 0.6667, 0.3333, 0.1981], ["Ga", 0.8333, 0.6667, 0.1981], ["Ga", 0.8333, 0.1667, 0.1981], ["N", 0.1667, 0.6667, 0.2104], ["N", 0.3333, 1.0, 0.2104], ["N", 0.1667, 0.1667, 0.2104], ["N", 0.3333, 0.5, 0.2104], ["N", 0.5, 0.8333, 0.2104], ["N", 0.5, 0.3333, 0.2104], ["N", 0.6667, 0.6667, 0.2104], ["N", 0.8333, 1.0, 0.2104], ["N", 0.6667, 0.1667, 0.2104], ["N", 0.8333, 0.5, 0.2104], ["N", 0.0, 0.8333, 0.2104], ["N", 1.0, 0.3333, 0.2104], ["H", 0.3333, 1.0, 0.2298], ["H", 0.1667, 0.1667, 0.2298], ["H", 0.3333, 0.5, 0.2298], ["H", 0.5, 0.8333, 0.2298], ["H", 0.6667, 0.6667, 0.2298], ["H", 0.6667, 0.1667, 0.2298], ["H", 0.8333, 0.5, 0.2298], ["H", 0.0, 0.8333, 0.2298], ["H", 1.0, 0.3333, 0.2298], ["O", 0.1302, 0.3238, 0.572], ["Ba", 0.5796, 0.7146, 0.5932], ["O", 0.3439, 0.6889, 0.9642], ["O", 0.2971, 0.2461, 0.822], ["O", 0.1082, 0.0026, 0.8552], ["O", 0.1502, 0.1058, 0.7082], ["Ba", 0.9331, 0.492, 0.6626], ["O", 0.6777, 0.3575, 0.5711], ["O", 0.9047, 0.544, 0.6141], ["O", 0.8413, 0.0436, 0.7535], ["O", 0.7051, 0.9698, 0.6665], ["O", 0.6393, 0.8368, 0.9638], ["O", 0.2197, 0.4191, 0.767], ["Al", 0.0212, 0.1593, 0.9515], ["Ba", 0.7242, 0.4686, 0.7606], ["Ba", 0.147, 0.3905, 0.8136], ["O", 0.4338, 0.8597, 0.7734], ["O", 0.586, 0.0105, 0.5697], ["Al", 0.8328, 0.4325, 0.8139], ["O", 0.9274, 0.2009, 0.6327], ["O", 0.0065, 0.1331, 0.9192], ["Ba", 0.4168, 0.102, 0.7874], ["O", 0.0216, 0.4933, 0.8974], ["O", 0.0057, 0.9967, 0.9649], ["Ba", 0.853, 0.1477, 0.5877], ["Ba", 0.1182, 0.6747, 0.7796], ["Al", 0.5352, 0.8339, 0.6764], ["Ba", 0.2306, 0.832, 0.8456], ["Ba", 0.1246, 0.2743, 0.6715], ["O", 0.7822, 0.5075, 0.897], ["O", 0.4727, 0.67, 0.662], ["Al", 0.4981, 0.008, 0.9039], ["Al", 0.3171, 0.201, 0.7222], ["O", 0.8684, 0.6016, 0.8042], ["Al", 0.1478, 0.0791, 0.8245], ["O", 0.5176, 0.5057, 0.7668], ["O", 0.1662, 0.9498, 0.8059], ["Ba", 0.8641, 0.9541, 0.7044], ["O", 0.9365, 0.3869, 0.7945], ["Al", 0.5143, 0.3302, 0.5828], ["O", 0.9838, 0.6956, 0.8701], ["Ba", 0.5027, 0.4937, 0.8166], ["O", 0.6099, 0.4623, 0.8541], ["Al", 0.4928, 0.8473, 0.9546], ["O", 0.9513, 0.542, 0.7381], ["O", 0.3507, 0.6959, 0.5717], ["Ba", 0.7799, 0.0851, 0.7982], ["Al", 0.8388, 0.0226, 0.643], ["O", 0.1297, 0.8174, 0.9642], ["Ba", 0.9924, 0.3295, 0.7407], ["O", 0.8222, 0.7116, 0.73], ["Ba", 0.8657, 0.7909, 0.8334], ["Ba", 0.1959, 0.1936, 0.6056], ["O", 0.0108, 0.7125, 0.69], ["Ba", 0.3647, 0.8834, 0.7252], ["O", 0.4996, 0.2791, 0.6148], ["O", 0.6751, 0.3835, 0.6627], ["O", 0.3739, 0.1719, 0.5705], ["O", 0.4834, 0.8636, 0.922], ["Al", 0.9855, 0.8312, 0.953], ["Ba", 0.941, 0.8155, 0.6127], ["O", 0.3, 0.6699, 0.8166], ["O", 0.1239, 0.827, 0.7411], ["Ba", 0.1503, 0.5333, 0.5999], ["Al", 0.4988, 0.1565, 0.9541], ["O", 0.4374, 0.1439, 0.7161], ["Al", 0.8413, 0.5057, 0.5833], ["O", 0.5656, 0.8008, 0.7087], ["O", 0.3646, 0.184, 0.9651], ["O", 0.268, 0.4494, 0.6286], ["O", 0.7362, 0.7101, 0.887], ["Ba", 0.0506, 0.9976, 0.763], ["Al", 0.977, 0.6987, 0.7232], ["O", 0.6109, 0.8015, 0.8067], ["O", 0.4788, 0.4367, 0.9038], ["Ba", 0.4244, 0.007, 0.6081], ["O", 0.4862, 0.9747, 0.8229], ["Al", 0.3497, 0.3909, 0.7547], ["O", 0.9879, 0.8166, 0.9196], ["O", 0.4316, 0.9145, 0.6758], ["O", 0.8296, 0.6944, 0.9653], ["O", 0.5845, 0.5544, 0.6283], ["Ba", 0.6485, 0.1696, 0.6863], ["Al", 0.9196, 0.5128, 0.8745], ["Ba", 0.5882, 0.2079, 0.8523], ["O", 0.9295, 0.2913, 0.6937], ["O", 0.6566, 0.3088, 0.8055], ["Al", 0.4579, 0.8198, 0.8063], ["O", 0.9543, 0.4618, 0.5673], ["Al", 0.8843, 0.7007, 0.896], ["O", 0.4945, 0.4682, 0.571], ["Ba", 0.8151, 0.2953, 0.9234], ["Ba", 0.6133, 0.7732, 0.7564], ["O", 0.9876, 0.0003, 0.5732], ["Ba", 0.1881, 0.9504, 0.6723], ["Ba", 0.4451, 0.4555, 0.946], ["O", 0.9943, 0.0737, 0.8119], ["O", 0.5063, 0.1468, 0.9218], ["O", 0.7684, 0.9239, 0.6151], ["Ba", 0.5823, 0.56, 0.6972], ["O", 0.1713, 0.3092, 0.9642], ["O", 0.8641, 0.4124, 0.8468], ["Ba", 0.7563, 0.9278, 0.911], ["O", 0.6665, 0.0876, 0.8906], ["O", 0.3688, 0.385, 0.7206], ["Al", 0.6273, 0.5174, 0.8851], ["O", 0.8356, 0.6522, 0.5707], ["Ba", 0.2131, 0.1081, 0.8962], ["Al", 0.5599, 0.3926, 0.6414], ["O", 0.3022, 0.2085, 0.7566], ["O", 0.4934, 0.0004, 0.9672], ["O", 0.3399, 0.9432, 0.8875], ["O", 0.655, 0.3062, 0.9647], ["O", 0.4179, 0.3775, 0.6611], ["O", 0.9744, 0.0005, 0.6568], ["Al", 0.4258, 0.522, 0.6441], ["O", 0.1982, 0.953, 0.6225], ["Ba", 0.1926, 0.7171, 0.921], ["O", 0.8764, 0.173, 0.9637]]}, "structure_after_r2scan": {"lattice_angstrom": [[9.567, 5.524, 0.0], [-9.567, 5.524, 0.0], [0.0, 0.0, 52.429]], "sites_fractional": [["Ga", 0.9938, 0.4942, 0.5345], ["Ga", 0.1678, 0.8323, 0.5299], ["Ga", 0.0053, 0.0034, 0.5392], ["Ga", 0.1652, 0.3318, 0.5385], ["Ga", 0.3323, 0.6657, 0.5382], ["Ga", 0.3374, 0.1676, 0.5366], ["Ga", 0.4958, 0.4943, 0.5371], ["Ga", 0.6657, 0.8354, 0.529], ["Ga", 0.5097, 0.9984, 0.5395], ["Ga", 0.6695, 0.3387, 0.5357], ["Ga", 0.8362, 0.6671, 0.5364], ["Ga", 0.8341, 0.1706, 0.5275], ["N", 0.1642, 0.6628, 0.5233], ["N", 0.3398, 0.9986, 0.5246], ["N", 0.1694, 0.1662, 0.5242], ["N", 0.3324, 0.4994, 0.5243], ["N", 0.4975, 0.8317, 0.5226], ["N", 0.502, 0.3336, 0.5227], ["N", 0.6669, 0.6668, 0.5241], ["N", 0.8361, 0.0017, 0.5227], ["N", 0.6656, 0.1701, 0.5229], ["N", 0.8318, 0.5017, 0.5218], ["N", 0.0013, 0.836, 0.5234], ["N", 0.0032, 0.3341, 0.5214], ["Ga", 0.1667, 0.6648, 0.4857], ["Ga", 0.3361, 0.0022, 0.4863], ["Ga", 0.1674, 0.1674, 0.4871], ["Ga", 0.333, 0.4995, 0.4872], ["Ga", 0.4971, 0.8329, 0.4856], ["Ga", 0.5001, 0.3336, 0.4861], ["Ga", 0.666, 0.6637, 0.4859], ["Ga", 0.8356, 0.9999, 0.4847], ["Ga", 0.6638, 0.1675, 0.4855], ["Ga", 0.8326, 0.4998, 0.4856], ["Ga", 0.9988, 0.8339, 0.4859], ["Ga", 0.0035, 0.3357, 0.4848], ["N", 0.0, 0.5, 0.4734], ["N", 0.1667, 0.8333, 0.4734], ["N", 0.0, 0.0, 0.4734], ["N", 0.1667, 0.3333, 0.4734], ["N", 0.3333, 0.6667, 0.4734], ["N", 0.3333, 0.1667, 0.4734], ["N", 0.5, 0.5, 0.4734], ["N", 0.6667, 0.8333, 0.4734], ["N", 0.5, 0.0, 0.4734], ["N", 0.6667, 0.3333, 0.4734], ["N", 0.8333, 0.6667, 0.4734], ["N", 0.8333, 0.1667, 0.4734], ["Ga", 0.0, 0.5, 0.4361], ["Ga", 0.1667, 0.8333, 0.4361], ["Ga", 0.0, 0.0, 0.4361], ["Ga", 0.1667, 0.3333, 0.4361], ["Ga", 0.3333, 0.6667, 0.4361], ["Ga", 0.3333, 0.1667, 0.4361], ["Ga", 0.5, 0.5, 0.4361], ["Ga", 0.6667, 0.8333, 0.4361], ["Ga", 0.5, 0.0, 0.4361], ["Ga", 0.6667, 0.3333, 0.4361], ["Ga", 0.8333, 0.6667, 0.4361], ["Ga", 0.8333, 0.1667, 0.4361], ["N", 0.1667, 0.6667, 0.4239], ["N", 0.3333, 1.0, 0.4239], ["N", 0.1667, 0.1667, 0.4239], ["N", 0.3333, 0.5, 0.4239], ["N", 0.5, 0.8333, 0.4239], ["N", 0.5, 0.3333, 0.4239], ["N", 0.6667, 0.6667, 0.4239], ["N", 0.8333, 1.0, 0.4239], ["N", 0.6667, 0.1667, 0.4239], ["N", 0.8333, 0.5, 0.4239], ["N", 0.0, 0.8333, 0.4239], ["N", 1.0, 0.3333, 0.4239], ["Ga", 0.1667, 0.6667, 0.3865], ["Ga", 0.3333, 1.0, 0.3865], ["Ga", 0.1667, 0.1667, 0.3865], ["Ga", 0.3333, 0.5, 0.3865], ["Ga", 0.5, 0.8333, 0.3865], ["Ga", 0.5, 0.3333, 0.3865], ["Ga", 0.6667, 0.6667, 0.3865], ["Ga", 0.8333, 1.0, 0.3865], ["Ga", 0.6667, 0.1667, 0.3865], ["Ga", 0.8333, 0.5, 0.3865], ["Ga", 0.0, 0.8333, 0.3865], ["Ga", 1.0, 0.3333, 0.3865], ["N", 0.0, 0.5, 0.3743], ["N", 0.1667, 0.8333, 0.3743], ["N", 0.0, 0.0, 0.3743], ["N", 0.1667, 0.3333, 0.3743], ["N", 0.3333, 0.6667, 0.3743], ["N", 0.3333, 0.1667, 0.3743], ["N", 0.5, 0.5, 0.3743], ["N", 0.6667, 0.8333, 0.3743], ["N", 0.5, 0.0, 0.3743], ["N", 0.6667, 0.3333, 0.3743], ["N", 0.8333, 0.6667, 0.3743], ["N", 0.8333, 0.1667, 0.3743], ["Ga", 0.0, 0.5, 0.337], ["Ga", 0.1667, 0.8333, 0.337], ["Ga", 0.0, 0.0, 0.337], ["Ga", 0.1667, 0.3333, 0.337], ["Ga", 0.3333, 0.6667, 0.337], ["Ga", 0.3333, 0.1667, 0.337], ["Ga", 0.5, 0.5, 0.337], ["Ga", 0.6667, 0.8333, 0.337], ["Ga", 0.5, 0.0, 0.337], ["Ga", 0.6667, 0.3333, 0.337], ["Ga", 0.8333, 0.6667, 0.337], ["Ga", 0.8333, 0.1667, 0.337], ["N", 0.1667, 0.6667, 0.3248], ["N", 0.3333, 1.0, 0.3248], ["N", 0.1667, 0.1667, 0.3248], ["N", 0.3333, 0.5, 0.3248], ["N", 0.5, 0.8333, 0.3248], ["N", 0.5, 0.3333, 0.3248], ["N", 0.6667, 0.6667, 0.3248], ["N", 0.8333, 1.0, 0.3248], ["N", 0.6667, 0.1667, 0.3248], ["N", 0.8333, 0.5, 0.3248], ["N", 0.0, 0.8333, 0.3248], ["N", 1.0, 0.3333, 0.3248], ["H", 0.3333, 1.0, 0.3053], ["H", 0.1667, 0.1667, 0.3053], ["H", 0.3333, 0.5, 0.3053], ["H", 0.5, 0.8333, 0.3053], ["H", 0.6667, 0.6667, 0.3053], ["H", 0.6667, 0.1667, 0.3053], ["H", 0.8333, 0.5, 0.3053], ["H", 0.0, 0.8333, 0.3053], ["H", 1.0, 0.3333, 0.3053], ["Ga", 0.0004, 0.5003, 0.0059], ["Ga", 0.1637, 0.834, 0.9977], ["Ga", 0.9989, 0.9977, 0.0001], ["Ga", 0.1665, 0.3294, 0.9978], ["Ga", 0.334, 0.6704, 0.9981], ["Ga", 0.3302, 0.1648, 0.999], ["Ga", 0.5004, 0.5009, 0.0078], ["Ga", 0.6655, 0.8359, 0.9972], ["Ga", 0.4994, 0.0001, 0.0022], ["Ga", 0.6673, 0.3311, 0.9989], ["Ga", 0.8332, 0.6698, 0.9989], ["Ga", 0.8344, 0.1645, 0.9972], ["N", 0.1675, 0.6686, 0.0117], ["N", 0.3296, 0.9982, 0.0122], ["N", 0.1662, 0.1656, 0.0122], ["N", 0.3304, 0.5002, 0.0112], ["N", 0.4991, 0.8322, 0.0126], ["N", 0.501, 0.333, 0.0128], ["N", 0.6666, 0.6703, 0.0122], ["N", 0.8319, 0.9985, 0.0115], ["N", 0.6713, 0.1674, 0.0122], ["N", 0.8318, 0.5005, 0.0116], ["N", 0.9994, 0.8329, 0.0127], ["N", 0.0019, 0.3332, 0.0118], ["Ga", 0.1688, 0.6696, 0.0495], ["Ga", 0.332, 0.9994, 0.0491], ["Ga", 0.1665, 0.1659, 0.049], ["Ga", 0.33, 0.5, 0.0495], ["Ga", 0.5007, 0.8332, 0.0492], ["Ga", 0.4998, 0.3306, 0.0501], ["Ga", 0.6694, 0.6705, 0.0498], ["Ga", 0.8329, 0.9997, 0.0486], ["Ga", 0.6683, 0.1666, 0.0491], ["Ga", 0.8314, 0.5002, 0.0496], ["Ga", 0.0008, 0.8341, 0.0492], ["Ga", 0.9997, 0.3308, 0.0494], ["N", 0.0, 0.5, 0.0617], ["N", 0.1667, 0.8333, 0.0617], ["N", 0.0, 0.0, 0.0617], ["N", 0.1667, 0.3333, 0.0617], ["N", 0.3333, 0.6667, 0.0617], ["N", 0.3333, 0.1667, 0.0617], ["N", 0.5, 0.5, 0.0617], ["N", 0.6667, 0.8333, 0.0617], ["N", 0.5, 0.0, 0.0617], ["N", 0.6667, 0.3333, 0.0617], ["N", 0.8333, 0.6667, 0.0617], ["N", 0.8333, 0.1667, 0.0617], ["Ga", 0.0, 0.5, 0.0991], ["Ga", 0.1667, 0.8333, 0.0991], ["Ga", 0.0, 0.0, 0.0991], ["Ga", 0.1667, 0.3333, 0.0991], ["Ga", 0.3333, 0.6667, 0.0991], ["Ga", 0.3333, 0.1667, 0.0991], ["Ga", 0.5, 0.5, 0.0991], ["Ga", 0.6667, 0.8333, 0.0991], ["Ga", 0.5, 0.0, 0.0991], ["Ga", 0.6667, 0.3333, 0.0991], ["Ga", 0.8333, 0.6667, 0.0991], ["Ga", 0.8333, 0.1667, 0.0991], ["N", 0.1667, 0.6667, 0.1113], ["N", 0.3333, 1.0, 0.1113], ["N", 0.1667, 0.1667, 0.1113], ["N", 0.3333, 0.5, 0.1113], ["N", 0.5, 0.8333, 0.1113], ["N", 0.5, 0.3333, 0.1113], ["N", 0.6667, 0.6667, 0.1113], ["N", 0.8333, 1.0, 0.1113], ["N", 0.6667, 0.1667, 0.1113], ["N", 0.8333, 0.5, 0.1113], ["N", 0.0, 0.8333, 0.1113], ["N", 1.0, 0.3333, 0.1113], ["Ga", 0.1667, 0.6667, 0.1486], ["Ga", 0.3333, 1.0, 0.1486], ["Ga", 0.1667, 0.1667, 0.1486], ["Ga", 0.3333, 0.5, 0.1486], ["Ga", 0.5, 0.8333, 0.1486], ["Ga", 0.5, 0.3333, 0.1486], ["Ga", 0.6667, 0.6667, 0.1486], ["Ga", 0.8333, 1.0, 0.1486], ["Ga", 0.6667, 0.1667, 0.1486], ["Ga", 0.8333, 0.5, 0.1486], ["Ga", 0.0, 0.8333, 0.1486], ["Ga", 1.0, 0.3333, 0.1486], ["N", 0.0, 0.5, 0.1608], ["N", 0.1667, 0.8333, 0.1608], ["N", 0.0, 0.0, 0.1608], ["N", 0.1667, 0.3333, 0.1608], ["N", 0.3333, 0.6667, 0.1608], ["N", 0.3333, 0.1667, 0.1608], ["N", 0.5, 0.5, 0.1608], ["N", 0.6667, 0.8333, 0.1608], ["N", 0.5, 0.0, 0.1608], ["N", 0.6667, 0.3333, 0.1608], ["N", 0.8333, 0.6667, 0.1608], ["N", 0.8333, 0.1667, 0.1608], ["Ga", 0.0, 0.5, 0.1981], ["Ga", 0.1667, 0.8333, 0.1981], ["Ga", 0.0, 0.0, 0.1981], ["Ga", 0.1667, 0.3333, 0.1981], ["Ga", 0.3333, 0.6667, 0.1981], ["Ga", 0.3333, 0.1667, 0.1981], ["Ga", 0.5, 0.5, 0.1981], ["Ga", 0.6667, 0.8333, 0.1981], ["Ga", 0.5, 0.0, 0.1981], ["Ga", 0.6667, 0.3333, 0.1981], ["Ga", 0.8333, 0.6667, 0.1981], ["Ga", 0.8333, 0.1667, 0.1981], ["N", 0.1667, 0.6667, 0.2104], ["N", 0.3333, 1.0, 0.2104], ["N", 0.1667, 0.1667, 0.2104], ["N", 0.3333, 0.5, 0.2104], ["N", 0.5, 0.8333, 0.2104], ["N", 0.5, 0.3333, 0.2104], ["N", 0.6667, 0.6667, 0.2104], ["N", 0.8333, 1.0, 0.2104], ["N", 0.6667, 0.1667, 0.2104], ["N", 0.8333, 0.5, 0.2104], ["N", 0.0, 0.8333, 0.2104], ["N", 1.0, 0.3333, 0.2104], ["H", 0.3333, 1.0, 0.2298], ["H", 0.1667, 0.1667, 0.2298], ["H", 0.3333, 0.5, 0.2298], ["H", 0.5, 0.8333, 0.2298], ["H", 0.6667, 0.6667, 0.2298], ["H", 0.6667, 0.1667, 0.2298], ["H", 0.8333, 0.5, 0.2298], ["H", 0.0, 0.8333, 0.2298], ["H", 1.0, 0.3333, 0.2298], ["O", 0.1244, 0.319, 0.5715], ["Ba", 0.5553, 0.7147, 0.5969], ["O", 0.3411, 0.6928, 0.9637], ["O", 0.2623, 0.2534, 0.8303], ["O", 0.0667, 0.9882, 0.8553], ["O", 0.1172, 0.0955, 0.709], ["Ba", 0.9263, 0.4947, 0.6656], ["O", 0.6732, 0.3586, 0.5716], ["O", 0.901, 0.5417, 0.6146], ["O", 0.8107, 0.0336, 0.7531], ["O", 0.6898, 0.9676, 0.6647], ["O", 0.6362, 0.8386, 0.9632], ["O", 0.1981, 0.4216, 0.7685], ["Al", 0.0179, 0.1588, 0.9507], ["Ba", 0.7099, 0.4776, 0.7608], ["Ba", 0.1112, 0.3783, 0.8164], ["O", 0.4017, 0.8454, 0.7723], ["O", 0.5743, 0.0035, 0.5709], ["Al", 0.8139, 0.4263, 0.8121], ["O", 0.9134, 0.1988, 0.6314], ["O", 0.0033, 0.1367, 0.9184], ["Ba", 0.3978, 0.0876, 0.7832], ["O", 0.0088, 0.4926, 0.8958], ["O", 0.0015, 0.9954, 0.9643], ["Ba", 0.8448, 0.1458, 0.5875], ["Ba", 0.1076, 0.6515, 0.7777], ["Al", 0.5152, 0.8339, 0.6727], ["Ba", 0.2146, 0.8397, 0.8438], ["Ba", 0.1098, 0.2716, 0.6726], ["O", 0.7646, 0.5011, 0.8942], ["O", 0.4507, 0.676, 0.6557], ["Al", 0.494, 0.0169, 0.9024], ["Al", 0.2834, 0.1906, 0.723], ["O", 0.8614, 0.5983, 0.8023], ["Al", 0.1219, 0.0809, 0.826], ["O", 0.4944, 0.5064, 0.7639], ["O", 0.1639, 0.9716, 0.8067], ["Ba", 0.8429, 0.9504, 0.7039], ["O", 0.909, 0.3708, 0.7928], ["Al", 0.5107, 0.333, 0.5842], ["O", 0.9718, 0.6927, 0.8693], ["Ba", 0.4636, 0.4977, 0.8149], ["O", 0.6169, 0.5047, 0.8493], ["Al", 0.4899, 0.8484, 0.9532], ["O", 0.926, 0.531, 0.7359], ["O", 0.3334, 0.6885, 0.5717], ["Ba", 0.7529, 0.0788, 0.7989], ["Al", 0.8276, 0.0215, 0.6422], ["O", 0.1274, 0.8188, 0.9638], ["Ba", 0.9661, 0.3157, 0.7412], ["O", 0.8053, 0.7079, 0.7264], ["Ba", 0.8363, 0.7707, 0.8327], ["Ba", 0.1852, 0.1832, 0.6059], ["O", 0.0364, 0.7245, 0.6922], ["Ba", 0.3194, 0.8595, 0.7204], ["O", 0.4942, 0.2786, 0.6161], ["O", 0.6669, 0.3819, 0.6644], ["O", 0.3705, 0.1792, 0.5707], ["O", 0.4806, 0.8721, 0.9208], ["Al", 0.9817, 0.8295, 0.9523], ["Ba", 0.9297, 0.81, 0.6128], ["O", 0.2786, 0.667, 0.8174], ["O", 0.0981, 0.8174, 0.7442], ["Ba", 0.139, 0.523, 0.6017], ["Al", 0.4995, 0.1562, 0.954], ["O", 0.3972, 0.1261, 0.7159], ["Al", 0.8393, 0.5028, 0.5839], ["O", 0.5306, 0.7939, 0.7052], ["O", 0.3643, 0.1816, 0.9651], ["O", 0.2555, 0.4294, 0.628], ["O", 0.7248, 0.7102, 0.8883], ["Ba", 0.024, 0.9876, 0.7647], ["Al", 0.963, 0.6965, 0.7234], ["O", 0.5838, 0.7909, 0.805], ["O", 0.4642, 0.4235, 0.8993], ["Ba", 0.4236, 0.0055, 0.6135], ["O", 0.4709, 0.9731, 0.8211], ["Al", 0.3215, 0.3886, 0.7544], ["O", 0.9798, 0.8073, 0.9193], ["O", 0.4175, 0.9212, 0.6696], ["O", 0.8285, 0.6906, 0.9652], ["O", 0.5756, 0.5498, 0.6289], ["Ba", 0.6312, 0.1631, 0.6875], ["Al", 0.9057, 0.5096, 0.8727], ["Ba", 0.5655, 0.2081, 0.8497], ["O", 0.9089, 0.2824, 0.6934], ["O", 0.6358, 0.3051, 0.8045], ["Al", 0.4339, 0.8129, 0.8054], ["O", 0.9475, 0.4534, 0.5674], ["Al", 0.8731, 0.697, 0.8954], ["O", 0.4996, 0.4764, 0.5716], ["Ba", 0.8097, 0.2988, 0.9215], ["Ba", 0.5853, 0.7773, 0.7546], ["O", 0.9789, 0.9945, 0.5725], ["Ba", 0.1772, 0.9626, 0.6714], ["Ba", 0.4481, 0.4381, 0.9427], ["O", 0.9749, 0.0783, 0.8112], ["O", 0.5122, 0.1554, 0.9219], ["O", 0.7625, 0.9233, 0.614], ["Ba", 0.5521, 0.5538, 0.6999], ["O", 0.1709, 0.3069, 0.9636], ["O", 0.8488, 0.4083, 0.8451], ["Ba", 0.7555, 0.9396, 0.9068], ["O", 0.6592, 0.094, 0.888], ["O", 0.327, 0.373, 0.72], ["Al", 0.6169, 0.5226, 0.8818], ["O", 0.8463, 0.6529, 0.5703], ["Ba", 0.2062, 0.1316, 0.8905], ["Al", 0.5534, 0.3921, 0.643], ["O", 0.2748, 0.2063, 0.7573], ["O", 0.4943, 0.0016, 0.967], ["O", 0.3357, 0.9576, 0.8863], ["O", 0.653, 0.309, 0.9648], ["O", 0.4113, 0.3798, 0.6626], ["O", 0.9628, 0.0006, 0.656], ["Al", 0.4128, 0.5146, 0.6436], ["O", 0.1911, 0.9554, 0.6216], ["Ba", 0.1874, 0.7267, 0.9171], ["O", 0.8762, 0.176, 0.9635]]}, "definitions": "The barrier for holes is the channel's valence edge less the insulator's, and that for electrons is the insulator's conduction edge less the channel's. By our own rule, the glass's valence edge passes over one filled level for every 20 anions, which in oxides usually puts it 0.2 to 0.7 eV under the highest, and with nitrogen can put it further. Its conduction edge passes over up to as many empty levels that are spread over fewer than ten atoms.", "notes_on_the_results": {"known_limit": "Against 12 measured cases on GaN and SiC, ten of this method's conduction edges were within about 0.8 eV, as often high as low. MgO's was about 3 eV too low, and that of an oxide of Al and Ti 1.5 eV too high. So a change in the barrier for electrons between insulators was no better than predicting none. "}, "run_times": ["r²SCAN and HSE06 on the channel's crystal (4 atoms): 11 s on 16 vCPUs (Intel Xeon).", "melt, quench and vibrations of the glass with PET-MAD, 6 runs (99 atoms): 1,309 to 2,111 s each on 4 vCPUs (AMD EPYC).", "r²SCAN relaxation of the glass in the DFT code, 6 runs (99 atoms): 98 to 584 s each on 16 vCPUs (AMD EPYC).", "levels of the glass in the DFT code, once with HSE06 and twice with dielectric-dependent PBE0, 6 runs (99 atoms): 202 to 371 s each on 16 vCPUs (AMD EPYC).", "melt and quench of the insulator on the channel with PET-MAD, 10 runs (287 atoms): 1,217 to 4,203 s each on 16 vCPUs (AMD EPYC).", "r²SCAN relaxation of the stack in the DFT code, 10 runs (377 atoms): 624 to 1,492 s each on 16 vCPUs (AMD EPYC, Intel Xeon)."]}